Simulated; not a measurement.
{"formula": "CsLu7Se11", "space_group": "Cmce", "property": "relaxed structure and ground state", "method": {"name": "optB88-vdW", "program": "VASP 6.6.1", "in_general": "The crystal is relaxed with density functional theory in VASP, a plane-wave PAW code, using optB88-vdW, a nonlocal van der Waals functional, with spin. DFT starts from a learned potential's guess (PET-MAD or PET-OMat) where that lies near the starting structure, and from the starting structure too where the guess goes far. A few collinear magnetic orders are tried wherever a moment survives, and the relaxation keeps the starting symmetry unless such an order lowers it. All this is at 0 K, for perfectly ordered crystals, without zero-point energy, spin–orbit coupling or a Hubbard U. VASP gives the energies, forces and stresses, and our own optimiser moves the atoms and the cell, with the stress corrected for the finite cutoff."}, "values": {"volume_Å3_per_atom": 28.58, "density_g_per_cm3": 6.81, "formation_energy_eV_per_atom": -1.87, "band_gap_eV": 1.46, "least_direct_gap_eV": 1.58, "magnetic_order": "none"}, "structure": {"cell": {"a": 15.933, "b": 13.918, "c": 19.59}, "sites": [["Cs", "8f", 0, 0.0862, 0.0944], ["Lu", "8c", 0.25, 0.25, 0], ["Lu", "8d", 0.3749, 0, 0], ["Lu", "8f", 0, 0.0943, 0.6752], ["Lu", "16g", 0.1266, 0.1744, 0.3285], ["Lu", "16g", 0.246, 0.0818, 0.8405], ["Se", "8e", 0.25, 0.2595, 0.25], ["Se", "8f", 0, 0.0763, 0.4111], ["Se", "8f", 0, 0.2379, 0.246], ["Se", "16g", 0.1242, 0.1641, 0.5819], ["Se", "16g", 0.1259, 0.17, 0.9175], ["Se", "16g", 0.1285, 0.0011, 0.747], ["Se", "16g", 0.2473, 0.0858, 0.4171]], "relaxed_in": "optB88-vdW", "starting_structure": "a measured one from the Crystallography Open Database", "before_relaxation": {"space_group": "Cmce", "cell": {"a": 15.849, "b": 13.858, "c": 19.509}, "sites": [["Cs", "8f", 0, 0.0869, 0.0931], ["Lu", "8c", 0.25, 0.25, 0], ["Lu", "8d", 0.3752, 0, 0], ["Lu", "8f", 0, 0.0953, 0.6754], ["Lu", "16g", 0.1266, 0.1742, 0.3281], ["Lu", "16g", 0.2456, 0.0816, 0.8405], ["Se", "8e", 0.25, 0.2606, 0.25], ["Se", "8f", 0, 0.0756, 0.4104], ["Se", "8f", 0, 0.237, 0.2459], ["Se", "16g", 0.1244, 0.1634, 0.5818], ["Se", "16g", 0.1264, 0.1703, 0.9175], ["Se", "16g", 0.1288, 0.0015, 0.7468], ["Se", "16g", 0.2468, 0.0861, 0.417]]}}, "measured": ["Measured at an unlisted temperature: a = 15.849 Å, b = 13.858 Å and c = 19.509 Å (Lin et al., Inorganic Chemistry, 2012; COD 4328907). The relaxed volume is 1.4% larger. In the measured cell, the relaxed fractional coordinates put every atom within 0.03 Å of its measured place."], "notes_on_the_results": {"notes": ["Relaxed CsLu₇Se₁₁: space group Cmce, 76 atoms in the primitive cell, 28.58 Å³ per atom, 6.81 g/cm³", "Neighbours: Cs has 11 Se at 3.64 to 4.17 Å. Lu1, Lu2, Lu3 and Lu4 have 6 Se at 2.72 to 2.92 Å [LuSe₆ octahedron, angles 84 to 98°]. Lu5 has 6 Se at 2.73 to 2.86 Å and 1 Lu at 3.55 Å [LuSe₆ octahedron, angles 85 to 96°]. Se1 has 4 Lu (2 at 2.76 and 2 at 2.83 Å). Se2 has 5 Lu (2 at 2.85 and 3 at 2.92 Å). Se3 has 3 Lu (1 at 2.72 and 2 at 2.73 Å) and 1 Cs at 3.64 Å. Se4 and Se6 have 4 Lu at 2.79 to 2.86 Å and 1 Cs at 3.91 to 4.01 Å. Se5 has 3 Lu (1 at 2.73, 1 at 2.78 and 1 at 2.79 Å) and 2 Cs at 4.10 and 4.17 Å. Se7 has 4 Lu (1 at 2.78, 2 at 2.80 and 1 at 2.87 Å) and 1 Cs at 4.03 Å.", "Formation energy: −1.870 eV per atom, from bcc Cs (space group Im-3m), hcp Lu (space group P6_3/mmc) and trigonal Se (space group P3_121).", "Magnetism: no moments survive from a start with parallel spins.", "Band gap (optB88-vdW): 1.46 eV, indirect, from Γ to the zone-boundary point k = (1, 0, 0). The least direct gap is 1.58 eV, at Γ. Here k is in the reciprocal axes of the conventional cell."]}, "run_times": {"this_calculation": ["The learned potential PET-MAD, first guess at the structure, which DFT may not use (76 atoms): 16 s on 4 vCPUs (AMD EPYC).", "VASP, optB88-vdW single point, 2 runs (76 atoms): 43 min (4 k-points, spin-polarised, light settings) and 57 min (16 k-points) on 32 vCPUs (AMD EPYC).", "The learned potential PET-OMat, finite-difference Hessian to precondition DFT's relaxation (76 atoms): 16 s on 4 vCPUs (Intel Xeon).", "VASP, optB88-vdW relaxation (76 atoms, 4 k-points, 6 steps): 3.7 h on 32 vCPUs (AMD EPYC).", "VASP, optB88-vdW single point with band energies (76 atoms, 8 k-points, bands at 20 k-points): 72 min on 32 vCPUs (AMD EPYC).", "Together these used 209 vCPU-hours."]}}